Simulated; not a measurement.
{"formula": "ZnInGaO4", "crystal": "ordered InGaZnO4", "space_group": "R3m", "property": "how much a point defect lowers the lattice thermal conductivity", "of": {"defect": "a vacancy on O's site", "site": "3a (0, 0, 0.9232)", "charge": 0, "unpaired_electrons": 0, "masses_amu": {"O": 16.0}, "1e20_per_cm3_as_percent_of_the_atoms": 0.12}, "series": ["Defects on O's site in ordered InGaZnO4, at a charge of 0, as scatterers of heat", "A vacancy on O's site in ordered InGaZnO4, at 3a (0, 0, 0.9232), at each charge, as a scatterer of heat", "A vacancy on O's site in different crystals, at a charge of 0, as a scatterer of heat"], "method": {"programs": "VASP 6.6.1 for the forces, phono3py 4.13 for three-phonon scattering and the Boltzmann equation, FourPhonon 1.3 for four-phonon scattering, and our own scripts for the sum over the three lowest branches, isotope scattering (by Tamura's formula), relaxations, force constants and T-matrix", "steps": ["The defect was relaxed in r²SCAN from only 3 starting structures, which ended within 0.01 eV of each other, and the lowest was kept, so a lower structure may have been missed. Its charge and spin were chosen to give a closed shell, and we haven't checked that this charge is the stable one at any Fermi level.", "It was relaxed in r²SCAN in supercells of 63 and 175 sites, and from r²SCAN's structure in HSE06 and in PBEsol in 63, each at that method's own lattice constants. Its distances and stretching constants are given for the large supercell in r²SCAN, and for the small one in the other two.", "In each of those, force constants were calculated for the first neighbours of the vacant site, and for any far-moved or spin-bearing atoms and their neighbours, by moves of ±0.02 Å, with symmetry used for equivalent atoms. In r²SCAN's small supercell that was done for the nearest 16 atoms, out to about the second neighbours, and every method takes the outer ones' part from there. HSE06 and PBEsol take the change from the small supercell to the large one from r²SCAN. Further out, to about 9 Å, the change in the force constants comes from the defect's strain and the pure crystal's third-order constants.", "Each phonon's rate of scattering is the T-matrix's, which holds to all orders for one defect in an endless crystal (after Mingo and others, 2010). It's averaged over the defect's orientations, multiplied by the concentration, and added to the phonon's other rates. A rate that is given for a frequency is a weighted mean over the phonons within about 12% of it, each scaled to it as the fourth power (or within about 20% and as the square, for the pure crystal's). So near a sharp resonance it can be far from the rate at that very frequency. Mass and bonds interfere, so their separate parts don't add up to the whole. A resonance here is a frequency at which one scattering channel's phase shift rises through an odd multiple of π/2, where that channel scatters as strongly as it can. It may be sharp or very broad, and is counted only if the shift goes on by at least 0.1π before it falls back. The shifts are found with the crystal's spectrum smoothed over about 0.2% of its highest frequency, so a resonance that needs a sharper feature of that spectrum, such as a flat band's edge, isn't counted. In 200 tests on coarser grids of frequencies and wavevectors, 96% gave the same result within 3%. In the others the lowest resonance moved by up to 60%, or was found on only one grid.", "The pure crystal was relaxed in each method, at 0 K and with no thermal expansion. HSE06's was relaxed in r²SCAN with the hybrid's change in the forces and stress added, as found in a supercell of 63 atoms.", "Its harmonic force constants come from moving each atom by ±0.02 Å, in r²SCAN in a supercell of 224 atoms. HSE06's and PBEsol's are those, plus the method's own difference from r²SCAN in 63 atoms. Each supercell has one k-point, away from Γ, and a cutoff of 420 eV. The dipoles' long-range part has VASP's Born charges in PBEsol, and the electronic permittivity in r²SCAN from our DFT code. It's multiplied by 1.07 in HSE06 and 0.89 in PBEsol, as fitted to their distant force constants.", "Its third- and fourth-order constants were fitted to the forces in small, randomly shaken supercells, in r²SCAN and in PBEsol. HSE06 has no fit of its own. It takes r²SCAN's, with the third order multiplied by 0.97, the ratio of the two methods' cubic forces in one shaken supercell.", "The conductivity is the lattice's alone, with three-phonon, four-phonon and natural isotope scattering, and is a mean over directions unless one is named. Relaxation times were summed over a mesh of 4,761 wavevectors, except in the three lowest branches, which our own script summed over 6,000 distinct ones that crowd towards Γ. There the three- and four-phonon rates are interpolated, with the three-phonon ones near Γ calculated on meshes two and four times as fine. For longer waves than were calculated, both are taken to fall as the square of the frequency. What the full solution of the Boltzmann equation adds to the relaxation times' result was taken from a mesh of 729 wavevectors, and the tunnelling between branches was added."], "known_error": "This method missed our pass mark against measurements at 300 K. For 11 impurities that give few free carriers, r²SCAN's added thermal resistivity is typically off by a factor of 1.6, either way, where the mark was 1.5. The worst three are off by 2.5 to 3, and the conductivity itself typically by 22%. Of 21 pairs of their samples that differ clearly, 15 are in the right order. A twelfth impurity gave no result. No oxide is in that check. The change in the force constants is cut off beyond the nearest atoms, in every method alike. Against r²SCAN's own forces for a frozen sound wave, on ten dopants, that put the bonds' part of the scattering off by about 10% in the middle of the acoustic band, and by a typical factor of 1.5 (2.7 at worst) at the lowest frequencies tested, either way. Against published calculations of 12 defects, r²SCAN's added resistivity is within 40% for nine. For three shallow dopants it's about two to four times smaller than theirs, which we haven't explained."}, "results": {"r²SCAN": {"mean_conductivity_at_300_K_W_per_m_K": {"pure": 24.6, "1e17 per cm³": 24.6, "1e18 per cm³": 24.4, "1e19 per cm³": 22.9, "1e20 per cm³": 17.6, "1e21 per cm³": 9.86}, "defects_per_cm3_that_lower_it_by": {"a tenth": 1.6e+19, "half": 4.7e+20}, "with_1e20_defects_per_cm3": {"fall_at_300_K_percent": 29, "added_thermal_resistivity_at_300_K_m_K_per_kW": 16, "other_conductivities_W_per_m_K": {"across c, at 300 K": {"pure": 27.8, "with_defects": 19.6}, "along c, at 300 K": {"pure": 18.2, "with_defects": 13.6}, "at 200 K": {"pure": 43.5, "with_defects": 27.3}, "at 400 K": {"pure": 17.2, "with_defects": 13.2}, "at 600 K": {"pure": 10.6, "with_defects": 8.76}, "with boundaries that limit free paths to 20 nm, at 300 K": {"pure": 5.76, "with_defects": 4.99}, "with boundaries that limit free paths to 100 nm, at 300 K": {"pure": 10.4, "with_defects": 7.79}, "with boundaries that limit free paths to 1000 nm, at 300 K": {"pure": 17.0, "with_defects": 11.4}}, "below_which_half_of_the_heat_is_carried_by_relaxation_times_at_300_K": {"frequency_THz": {"pure": 1.7}, "free_path_nm": {"pure": 180}}, "mean_scattering_rates_of_phonons_at_300_K_per_ns": {"0.5 THz": {"by_the_defects": 0.089, "in_the_pure_crystal": 1.8}, "1 THz": {"by_the_defects": 2.7, "in_the_pure_crystal": 8.0}, "1.5 THz": {"by_the_defects": 120, "in_the_pure_crystal": 21}, "2 THz": {"by_the_defects": 76, "in_the_pure_crystal": 37}, "3 THz": {"by_the_defects": 52, "in_the_pure_crystal": 130}, "4 THz": {"by_the_defects": 63, "in_the_pure_crystal": 170}}}, "lowest_resonance": {"frequency_THz": 1.7}, "the_neighbours_of_the_empty_site": [{"to": "1 Zn", "distance_Å": 1.72}, {"to": "3 In", "distance_Å": 2.15}], "O's_neighbours_in_the_pure_crystal": [{"to": "1 Zn", "distance_Å": 1.97, "stretching_constant_eV_per_Å2": 5.5}, {"to": "3 In", "distance_Å": 2.19, "stretching_constant_eV_per_Å2": 4.4}]}, "HSE06": {"mean_conductivity_at_300_K_W_per_m_K": {"pure": 25.5, "1e17 per cm³": 25.5, "1e18 per cm³": 25.2, "1e19 per cm³": 23.7, "1e20 per cm³": 18.3, "1e21 per cm³": 10.3}, "defects_per_cm3_that_lower_it_by": {"a tenth": 1.6e+19, "half": 4.9e+20}, "with_1e20_defects_per_cm3": {"fall_at_300_K_percent": 28, "added_thermal_resistivity_at_300_K_m_K_per_kW": 15, "other_conductivities_W_per_m_K": {"across c, at 300 K": {"pure": 28.7, "with_defects": 20.3}, "along c, at 300 K": {"pure": 19.1, "with_defects": 14.3}, "at 200 K": {"pure": 44.8, "with_defects": 28.3}, "at 400 K": {"pure": 17.8, "with_defects": 13.6}, "at 600 K": {"pure": 11.0, "with_defects": 9.11}, "with boundaries that limit free paths to 20 nm, at 300 K": {"pure": 5.88, "with_defects": 5.1}, "with boundaries that limit free paths to 100 nm, at 300 K": {"pure": 10.7, "with_defects": 8.02}, "with boundaries that limit free paths to 1000 nm, at 300 K": {"pure": 17.4, "with_defects": 11.7}}, "below_which_half_of_the_heat_is_carried_by_relaxation_times_at_300_K": {"frequency_THz": {"pure": 1.7}, "free_path_nm": {"pure": 180}}, "mean_scattering_rates_of_phonons_at_300_K_per_ns": {"0.5 THz": {"by_the_defects": 0.086, "in_the_pure_crystal": 1.7}, "1 THz": {"by_the_defects": 2.6, "in_the_pure_crystal": 8.2}, "1.5 THz": {"by_the_defects": 120, "in_the_pure_crystal": 20}, "2 THz": {"by_the_defects": 87, "in_the_pure_crystal": 35}, "3 THz": {"by_the_defects": 50, "in_the_pure_crystal": 120}, "4 THz": {"by_the_defects": 64, "in_the_pure_crystal": 170}}}, "lowest_resonance": {"frequency_THz": 1.7}, "the_neighbours_of_the_empty_site": [{"to": "1 Zn", "distance_Å": 1.76}, {"to": "1 In", "distance_Å": 2.14}, {"to": "2 In", "distance_Å": 2.16}], "O's_neighbours_in_the_pure_crystal": [{"to": "1 Zn", "distance_Å": 1.98, "stretching_constant_eV_per_Å2": 5.2}, {"to": "3 In", "distance_Å": 2.19, "stretching_constant_eV_per_Å2": 4.2}]}, "PBEsol": {"mean_conductivity_at_300_K_W_per_m_K": {"pure": 23.3, "1e17 per cm³": 23.3, "1e18 per cm³": 23.0, "1e19 per cm³": 21.2, "1e20 per cm³": 15.9, "1e21 per cm³": 8.77}, "defects_per_cm3_that_lower_it_by": {"a tenth": 1.2e+19, "half": 3.8e+20}, "with_1e20_defects_per_cm3": {"fall_at_300_K_percent": 32, "added_thermal_resistivity_at_300_K_m_K_per_kW": 20, "other_conductivities_W_per_m_K": {"across c, at 300 K": {"pure": 26.2, "with_defects": 17.6}, "along c, at 300 K": {"pure": 17.5, "with_defects": 12.4}, "at 200 K": {"pure": 41.0, "with_defects": 24.4}, "at 400 K": {"pure": 16.3, "with_defects": 12.0}, "at 600 K": {"pure": 10.2, "with_defects": 8.12}, "with boundaries that limit free paths to 20 nm, at 300 K": {"pure": 5.48, "with_defects": 4.69}, "with boundaries that limit free paths to 100 nm, at 300 K": {"pure": 9.81, "with_defects": 7.15}, "with boundaries that limit free paths to 1000 nm, at 300 K": {"pure": 16.0, "with_defects": 10.2}}, "below_which_half_of_the_heat_is_carried_by_relaxation_times_at_300_K": {"frequency_THz": {"pure": 1.6}, "free_path_nm": {"pure": 190}}, "mean_scattering_rates_of_phonons_at_300_K_per_ns": {"0.5 THz": {"by_the_defects": 0.14, "in_the_pure_crystal": 1.9}, "1 THz": {"by_the_defects": 4.6, "in_the_pure_crystal": 8.4}, "1.5 THz": {"by_the_defects": 190, "in_the_pure_crystal": 22}, "2 THz": {"by_the_defects": 65, "in_the_pure_crystal": 40}, "3 THz": {"by_the_defects": 48, "in_the_pure_crystal": 120}, "4 THz": {"by_the_defects": 57, "in_the_pure_crystal": 190}}}, "lowest_resonance": {"frequency_THz": 1.6}, "the_neighbours_of_the_empty_site": [{"to": "1 Zn", "distance_Å": 1.77}, {"to": "3 In", "distance_Å": 2.17}], "O's_neighbours_in_the_pure_crystal": [{"to": "1 Zn", "distance_Å": 1.97, "stretching_constant_eV_per_Å2": 5.4}, {"to": "3 In", "distance_Å": 2.19, "stretching_constant_eV_per_Å2": 4.2}]}}, "agreement": "At 300 K, 1e20 of these defects per cm³ lower the mean conductivity by 29% in r²SCAN, 28% in HSE06 and 32% in PBEsol. So the methods roughly agree on the added resistivity, whose largest value is 1.30 times the smallest. The lowest resonance is at 1.7 THz in r²SCAN, 1.7 THz in HSE06 and 1.6 THz in PBEsol.", "structure": {"host": {"cell_in_Å": {"r²SCAN": {"a": 3.317, "c": 25.809}, "HSE06": {"a": 3.313, "c": 25.837}, "PBEsol": {"a": 3.317, "c": 25.791}}, "sites_in_r²SCAN": [["Zn", "3a", 0.0, 0.0, -0.0004], ["In", "3a", 0.0, 0.0, 0.2153], ["Ga", "3a", 0.0, 0.0, 0.4313], ["O", "3a", 0.0, 0.0, 0.0973], ["O", "3a", 0.0, 0.0, 0.3548], ["O", "3a", 0.0, 0.0, 0.507], ["O", "3a", 0.0, 0.0, 0.9232]], "starting_structure": "a calculated one from the Materials Project"}, "nearby_atoms_in_r²SCAN_in_Å_from_the_empty_site_with_x_along_a_and_y_in_the_plane_of_a_and_b": [["Zn", 0.0, 0.0, 1.72], ["In", -1.65, -0.95, -1.0], ["In", 0.0, 1.9, -1.0], ["In", 1.65, -0.95, -1.0], ["O", -1.64, 0.95, -2.1], ["O", 0.0, -1.9, -2.1], ["O", 1.64, 0.95, -2.1], ["O", -1.62, -0.93, 2.5], ["O", 0.0, 1.87, 2.5], ["O", 1.62, -0.93, 2.5], ["O", 1.66, -2.89, 0.01], ["O", 1.67, 2.88, 0.01], ["O", -1.67, 2.88, 0.01], ["O", 3.33, 0.01, 0.01], ["O", -3.33, 0.01, 0.01], ["O", -1.66, -2.89, 0.01]]}, "notes": {"on all the methods": ["These values are for this defect alone, spread at random, with no clusters or precipitates. The higher concentrations may be far more than the crystal can dissolve.", "Spin–orbit coupling is left out.", "In r²SCAN, the added resistivity at 1e20 per cm³ changes by 0.22% without the finest mesh of wavevectors, by relaxation times, and by under 0.1% if the second neighbours' own force constants come from the strain alone.", "The real material's atoms are disordered, which scatters phonons strongly. This ordered model conducts much better, so a defect lowers its conductivity by a larger share.", "The pure crystal's own force constants and scattering rates were calculated once beforehand, in 1,491 core-hours, which the runs below leave out."]}, "run_times": ["r²SCAN relaxation in VASP, 3 runs (62 atoms): 846 to 1,015 s each on 16 vCPUs (AMD EPYC).", "r²SCAN force constants in VASP (62 atoms): 3,120 s on 16 vCPUs (AMD EPYC).", "the change in the force constants, and the supercell's stability, 4 runs: 1 to 2 s each on 4 vCPUs (AMD EPYC, Intel Xeon).", "r²SCAN relaxation in VASP, 2 runs (174 atoms): 1,122 to 2,459 s each on 32 vCPUs (AMD EPYC).", "r²SCAN force constants in VASP, 2 runs (174 atoms): 2,996 to 3,909 s each on 32 vCPUs (AMD EPYC).", "the T-matrix, and the Boltzmann equation in phono3py, 3 runs: 294 to 333 s each on 16 vCPUs (AMD EPYC, Intel Xeon).", "the scattering's phase shifts, for any resonances, 3 runs: 79 to 87 s each on 16 vCPUs (AMD EPYC).", "HSE06 relaxation in VASP (62 atoms): 1,229 s on 16 vCPUs (AMD EPYC).", "HSE06 force constants in VASP, 3 runs (62 atoms): 1,336 to 2,498 s each on 16 vCPUs (AMD EPYC, Intel Xeon).", "PBEsol relaxation in VASP (62 atoms): 231 s on 16 vCPUs (AMD EPYC).", "PBEsol force constants in VASP (62 atoms): 465 s on 16 vCPUs (Intel Xeon)."]}